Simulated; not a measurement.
{"formula": "RuO2", "space_group": "Pa-3", "property": "phonon spectrum", "method": {"name": "harmonic phonons by finite displacements in r²SCAN", "program": "The DFT code for the forces and phonopy 4.13 for the interpolation, with our own scripts for the force constants and sums", "known_error": "In our tests on crystals that r²SCAN makes magnetic metals, the highest optical frequency at Γ, without any longitudinal shift, was typically 4% from the measured one and at worst 19% (12 crystals), but it gave a stable ferromagnet (hcp Co) a large imaginary mode in two programs."}, "notes": ["The force constants are from frozen waves at 9 distinct wavevectors, on a superlattice that is at least 13 Å across.", "Its magnetic state has less symmetry than its space group, as has any distortion that comes with it, which can split modes, and where it makes two kinds of one named point, the softer is listed.", "The electrons are smeared by 0.15 eV, which weakens any anomaly that comes from the Fermi surface.", "The sums over the modes are given whether or not the crystal survives to each temperature, and leave out anharmonicity, thermal expansion, the electrons' part and the spins' part.", "The k-points can move a metal's low modes far: in our tests a denser mesh raised one by half in one metal, and made a large imaginary one real in another.", "The spectrum is that of this magnetic state, and weak moments that the real metal lacks could hide an instability.", "An instability that the Fermi surface causes between the calculated wavevectors could be missed, as could a weak one to a uniform strain.", "The Debye temperature is that of a Debye spectrum with the same mean frequency, and can lie far from the usual one, which rests on the sound waves.", "The dispersion's lines are in the reciprocal axes of the conventional cell, and run from Γ up to the wave that doubles the primitive cell. A point with * is interpolated, which is least sure for the lowest branches, and can make a real mode imaginary. The moments make some equivalent directions unlike. Each line is only one of those, and its indices don't say which.", "The remaining notes are on the crystal's structure and ground state.", "A real form can lie above another if it is made at high pressure or temperature. DFT can also misrank two forms, as r²SCAN puts rutile above anatase, and hcp Co above bcc.", "Without a U, r²SCAN can turn an insulating oxide or halide with moments into a metal.", "r²SCAN can give a metal moments that are too large, or that the real one lacks, and can choose the wrong order."], "caution": "Some of these results are doubtful; see the notes after them.", "structure": {"cell": {"a": 4.848}, "sites": [["Ru", "4a", 0, 0, 0], ["O", "8c", 0.3503, 0.3503, 0.3503]], "relaxed_in": "r²SCAN", "starting_structure": "a calculated one from the Materials Project"}, "values": {"has_imaginary_modes": false, "highest_frequency_cm-1": 638, "optical_frequencies_at_gamma_cm-1": [212, 215, 225, 230, 232, 265, 320, 323, 324, 354, 407, 408, 408, 448, 449, 454, 486, 494, 513, 547, 549, 555, 565, 567, 569, 576, 585, 588, 588, 598, 612, 613, 620], "frequencies_at_zone_boundary_cm-1": {"X": [152, 152, 153, 153, 233, 233, 234, 234, 279, 279, 282, 282, 415, 415, 419, 419, 431, 431, 446, 446, 519, 519, 546, 546, 547, 547, 563, 563, 576, 576, 586, 586, 594, 594, 638, 638], "R": [181, 181, 181, 181, 195, 195, 195, 195, 307, 307, 307, 307, 350, 350, 350, 350, 504, 504, 504, 504, 542, 542, 542, 542, 567, 567, 567, 567, 587, 587, 587, 587, 614, 614, 614, 614], "M": [185, 185, 185, 185, 215, 215, 215, 215, 278, 278, 278, 278, 391, 391, 391, 391, 468, 468, 468, 468, 522, 522, 522, 522, 568, 568, 568, 568, 587, 587, 587, 587, 615, 615, 615, 615]}, "dispersion_cm-1": {"(ζ, 0, 0)": {"ζ = 0": [0, 0, 0, 212, 215, 225, 230, 232, 265, 320, 323, 324, 354, 407, 408, 408, 448, 449, 454, 486, 494, 513, 547, 549, 555, 565, 567, 569, 576, 585, 588, 588, 598, 612, 613, 620], "ζ = 1/4*": [80, 86, 129, 200, 205, 226, 232, 244, 259, 303, 308, 309, 377, 408, 415, 416, 439, 440, 448, 474, 507, 521, 540, 545, 554, 563, 564, 570, 572, 578, 581, 582, 596, 614, 623, 625], "ζ = 1/2": [153, 153, 155, 155, 234, 234, 235, 235, 278, 278, 279, 279, 412, 412, 417, 417, 427, 427, 448, 448, 523, 523, 539, 539, 551, 551, 571, 571, 574, 574, 580, 580, 601, 601, 630, 630]}, "(ζ, ζ, 0)": {"ζ = 0": [0, 0, 0, 212, 215, 225, 230, 232, 265, 320, 323, 324, 354, 407, 408, 408, 448, 449, 454, 486, 494, 513, 547, 549, 555, 565, 567, 569, 576, 585, 588, 588, 598, 612, 613, 620], "ζ = 1/4*": [102, 114, 183, 204, 209, 216, 224, 237, 261, 291, 300, 301, 375, 402, 415, 430, 434, 441, 455, 472, 511, 518, 542, 549, 553, 561, 568, 569, 579, 580, 582, 586, 596, 617, 622, 631], "ζ = 1/2": [185, 185, 185, 185, 215, 215, 215, 215, 278, 278, 278, 278, 391, 391, 391, 391, 468, 468, 468, 468, 522, 522, 522, 522, 568, 568, 568, 568, 587, 587, 587, 587, 615, 615, 615, 615]}, "(ζ, ζ, ζ)": {"ζ = 0": [0, 0, 0, 212, 215, 225, 230, 232, 265, 320, 323, 324, 354, 407, 408, 408, 448, 449, 454, 486, 494, 513, 547, 549, 555, 565, 567, 569, 576, 585, 588, 588, 598, 612, 613, 620], "ζ = 1/4": [125, 127, 205, 207, 209, 216, 232, 233, 238, 288, 290, 307, 364, 399, 400, 403, 457, 459, 466, 485, 516, 520, 544, 546, 552, 562, 566, 568, 577, 581, 584, 587, 597, 621, 622, 627], "ζ = 1/2": [181, 181, 181, 181, 195, 195, 195, 195, 307, 307, 307, 307, 350, 350, 350, 350, 504, 504, 504, 504, 542, 542, 542, 542, 567, 567, 567, 567, 587, 587, 587, 587, 614, 614, 614, 614]}}, "density_of_states": {"bin_width_cm-1": 40, "percent_of_modes": [0, 0, 1, 3, 7, 10, 5, 7, 0, 6, 6, 8, 4, 12, 21, 10]}, "mean_frequency_cm-1": 424, "mean_frequency_by_element_cm-1": {"Ru": 256, "O": 509}, "debye_temperature_of_the_mean_frequency_K": 814, "widest_gap_cm-1": 26, "branch_groups": [{"branches": 12, "range_cm-1": [0, 324], "kinetic_energy_percent": {"Ru": 89, "O": 11}}, {"branches": 24, "range_cm-1": [350, 638], "kinetic_energy_percent": {"O": 94}}], "zero_point_energy_meV_per_atom": 78.9, "vibrational_free_energy_meV_per_atom": {"50 K": 79, "100 K": 78, "200 K": 74, "298 K": 63, "600 K": -4, "1000 K": -147}, "vibrational_entropy_J_per_K_mol_atoms": {"50 K": 0.3, "100 K": 2.0, "200 K": 7.6, "298 K": 13.7, "600 K": 28.0, "1000 K": 40.0}, "isochoric_heat_capacity_J_per_K_mol_atoms": {"50 K": 0.9, "100 K": 4.5, "200 K": 12.5, "298 K": 17.5, "600 K": 22.7, "1000 K": 24.1}, "isochoric_specific_heat_at_298_K_J_per_g_K": 0.395, "mean_on_site_force_constant_N_per_m": {"Ru": 454, "O": 254}, "rms_displacement_along_one_axis_at_298_K_Å": {"Ru": 0.044, "O": 0.058}, "rms_displacement_along_one_axis_at_0_K_Å": {"Ru": 0.028, "O": 0.048}}, "measured": ["Measured on RuO2 (P42/mnm): Debye temperature 569 K (single crystal, calorimetric, T^3 term of specific heat).", "Measured on RuO2 (P42/mnm): Debye temperature 587 K (single crystal, calorimetric, T^3 term of specific heat).", "Measured on RuO2 (P42/mnm): heat capacity 56.52 J/(mol K) (298 K).", "Measured on RuO2 (P42/mnm): heat capacity 56.5 J/(mol K), or 18.8 J/(K·mol of atoms) (298 K).", "Measured on RuO2 (rutile, P42/mnm): highest zone-centre phonon 715 cm⁻¹ (B2g, highest of Raman-active modes only, Raman scattering).", "Measured on RuO2 (rutile, P42/mnm): highest zone-centre phonon 716 cm⁻¹ (single crystal, B2g, highest of Raman-active modes only, Raman scattering)."], "ground_state": {"method": "r²SCAN", "program": "dft", "energy_above_hull_meV_per_atom": 74, "magnetic_order": "antiferromagnetic"}, "notes_on_the_results": {"notes": ["The zone's boundary is listed only where a wave doubles the cell. The softest mode there has 80% of its kinetic energy on Ru and 20% on O, and moves the atoms mostly across the wavevector. Ru moves furthest.", "It's calculated as a metal, without LO–TO splitting, so if the real crystal has a gap, the top of each band of modes may be too low.", "The forces are those of its calculated antiferromagnetic order at 0 K.", "The remaining notes are on the crystal's structure and ground state.", "The crystal lies 74 meV per atom above another structure of this formula, a measured one (COD 9007541) in space group P4_2/mnm.", "The ground state leaves out spin–orbit coupling, which is strong on Ru, and can change or remove the moments, and with them the order and any gap."]}, "run_times": {"this_property": ["r²SCAN single point, 67 runs (spin-polarised): from 40 s (12 atoms, 1,024 k-points) to 11 min (48 atoms, 256 k-points) on 16 vCPUs (AMD EPYC), summing to 5.0 h.", "phonopy, phonon spectrum and thermal properties from given force constants (12 atoms): 2 s on 4 vCPUs (AMD EPYC).", "phonopy, phonon density of states from given force constants (12 atoms): 2 s on 4 vCPUs (AMD EPYC).", "phonopy, phonon dispersion from given force constants (12 atoms): 2 s on 4 vCPUs (AMD EPYC).", "Together these used 80 vCPU-hours."]}}